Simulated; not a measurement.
{"formula": "C28H24N6", "space_group": "P-1", "property": "effective masses", "method": {"name": "r²SCAN+rVV10 without spin–orbit coupling or phonons, as the bare bands' conductivity masses, averaged over each edge's carriers at 300 K", "program": "The DFT code and BoltzTraP2 26.3.1"}, "notes": ["A carrier's mass is the harmonic mean over directions.", "The distance to the next band is the least at one k-point, among the states within 0.1 eV of the edge.", "Coordinates of k are in the reciprocal axes of the conventional cell.", "The remaining notes are on the crystal's structure and ground state.", "In a crystal of molecules, the gap in r²SCAN+rVV10 was typically 35 to 45% narrower than by G₀W₀ in our tests."], "values": {"electron_mass_mₑ": 3.7, "electron_masses_by_direction_mₑ": {"at 11° from b": 1.7, "at 24° from [1−11]": 8.4, "at 9° from the normal to the bc plane": 10}, "electron_density_of_states_mass_mₑ": 4.3, "effective_density_of_conduction_states_at_300_K_per_cm3": 2.2e+20, "conduction_bottom_at": "zone-boundary point k = (0, 0.5, 0.5)", "distance_to_the_next_conduction_band_eV": 0.05, "hole_mass_mₑ": 8.7, "hole_masses_by_direction_mₑ": {"at 12° from b": 6.0, "at 17° from a": 8.1, "at 20° from the normal to the ab plane": 19}, "hole_density_of_states_mass_mₑ": 8.8, "effective_density_of_valence_states_at_300_K_per_cm3": 6.6e+20, "valence_top_at": "near k = (−0.04, 0.35, 0.29)", "distance_to_the_next_valence_band_eV": 0.0}, "structure": {"cell": {"a": 6.632, "b": 9.229, "c": 9.694, "alpha": 70.27, "beta": 70.25, "gamma": 89.17}, "sites": [["C", "2i", 0.005, 0.2413, 0.0649], ["C", "2i", 0.0434, 0.1533, 0.3156], ["C", "2i", 0.035, 0.7411, 0.7913], ["C", "2i", 0.1253, 0.1249, 0.0324], ["C", "2i", 0.1357, 0.6114, 0.7519], ["C", "2i", 0.1701, 0.3007, 0.6164], ["C", "2i", 0.1976, 0.0276, 0.146], ["C", "2i", 0.186, 0.4196, 0.6718], ["C", "2i", 0.3377, 0.2087, 0.6004], ["C", "2i", 0.3657, 0.4421, 0.7121], ["C", "2i", 0.4626, 0.6465, 0.3084], ["C", "2i", 0.465, 0.5807, 0.9743], ["C", "2i", 0.4805, 0.7641, 0.3644], ["C", "2i", 0.4811, 0.6429, 0.8032], ["H", "2i", -0.011, 0.8388, 0.5699], ["H", "2i", 0.0482, 0.6788, 0.0234], ["H", "2i", 0.0326, 0.2842, 0.5848], ["H", "2i", 0.1656, 0.1121, 0.9195], ["H", "2i", 0.2933, 0.9355, 0.1243], ["H", "2i", 0.3009, 0.5798, 0.052], ["H", "2i", 0.33, 0.1148, 0.5579], ["H", "2i", 0.3202, 0.6234, 0.2846], ["H", "2i", 0.3523, 0.8379, 0.3803], ["H", "2i", 0.358, 0.3668, 0.2722], ["H", "2i", 0.4325, 0.3371, 0.0121], ["H", "2i", 0.4571, 0.7654, 0.7682], ["N", "2i", 0.0462, 0.5276, 0.6965], ["N", "2i", 0.1563, 0.0401, 0.2861], ["N", "2i", 0.3275, 0.5639, 0.7665]], "relaxed_in": "r²SCAN+rVV10", "starting_structure": "a measured one from the Crystallography Open Database"}, "ground_state": {"method": "r²SCAN+rVV10", "program": "dft", "energy_above_hull_meV_per_atom": 180, "magnetic_order": "none"}, "notes_on_the_results": {"notes": ["The remaining notes are on the crystal's structure and ground state.", "Its volume ends 6% smaller than in the measured structure from which it began. The calculation leaves out thermal and zero-point expansion."], "on_the_method": {"known_error": "We have no test on crystals of molecules or on bands as narrow as its electrons' and holes', whose masses depend strongly on the functional, and whose real carriers often hop as small polarons."}}, "run_times": {"this_property": ["r²SCAN+rVV10 single point with band energies, 6 runs (58 atoms, 24 k-points): from 8 s (bands at 1 k-point) to 46 s (bands at 287 k-points) on 16 vCPUs, summing to 2.7 min.", "BoltzTraP2, band interpolation and Boltzmann transport (58 atoms, 7 bands, 353 irreducible k-points): 5 s on 4 vCPUs (Intel Xeon).", "Together these used 44 vCPU-minutes."]}}